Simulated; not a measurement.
{"formula": "MnF2", "space_group": "P4_2/mnm", "property": "a first look at the phonon spectrum and its stability", "method": {"name": "harmonic phonons in a learned potential, starting from the crystal as relaxed in r²SCAN+U (U = 1.7 eV on Mn)", "program": "the learned potential PET-OMat", "settings": {"potential": "PET-OMat"}, "run_in": "PET-OMat", "by_quantity": ["standard entropy: PET-OMat, harmonic, on a structure that the potential relaxed and DFT didn't, at 298 K", "heat capacity: PET-OMat, harmonic, at constant volume, on a structure that the potential relaxed and DFT didn't, at 298 K", "highest phonon at Γ without LO–TO splitting: PET-OMat, harmonic, on a structure that the potential relaxed and DFT didn't"], "in_general": "The potential, and not DFT, relaxes the crystal. Force constants come from moving each atom in a supercell. A potential has no electric fields or spins, so the LO–TO splitting is missing. In PET-MAD, 14 of 217 non-magnetic crystals known at room temperature have imaginary modes, and nine in ten of the stable ones' entropies lie within 8% of measured ones (CRC Handbook; Robie and Hemingway, 1995). The potential gives the forces, and no DFT is run. Our own scripts relax the crystal, and find the force constants and frequencies at the calculated wavevectors. phonopy interpolates, and the scripts sum over its modes."}, "notes": ["Dispersion: every mode's frequency in cm⁻¹ along three lines from Γ, in the reciprocal axes of the conventional cell, up to the wave that doubles the primitive cell. A point with * is interpolated."], "structure": {"cell": {"a": 4.887, "c": 3.319}, "sites": [["Mn", "2a", 0, 0, 0], ["F", "4f", 0.3051, 0.3051, 0]], "relaxed_in": "r²SCAN+U (U = 1.7 eV on Mn)", "starting_structure": "a measured one from the Crystallography Open Database"}, "values": {"has_no_imaginary_phonon_by_a_learned_potential": true, "lowest_optical_phonon_at_Γ_(negative_if_imaginary)_by_a_learned_potential_in_cm⁻¹": 34, "highest_phonon_at_Γ_without_the_LO_shift_by_a_learned_potential_in_cm⁻¹": 450, "lowest_phonon_among_the_waves_that_double_the_cell_(negative_if_imaginary)_by_a_learned_potential_in_cm⁻¹": 53, "most_imaginary_phonon_(negative_or_0_if_there_is_none)_by_a_learned_potential_in_cm⁻¹": 0, "top_of_the_phonon_spectrum_by_a_learned_potential_in_cm⁻¹": 469, "mean_phonon_frequency_by_a_learned_potential_in_cm⁻¹": 233, "ratio_of_the_lowest_phonon_gap's_upper_edge_to_its_lower_(1_if_there_is_no_gap)_by_a_learned_potential": 1, "zero-point_energy_by_a_learned_potential_in_meV_per_atom": 43.3, "vibrational_entropy_at_298_K_by_a_learned_potential_in_J/(K·mol_of_atoms)": 26.8, "harmonic_heat_capacity_at_298_K_by_a_learned_potential_in_J/(K·mol_of_atoms)": 22.1}, "notes_on_the_results": {"notes": ["Harmonic phonons in the learned potential PET-OMat, which learned PBE, from moving each atom in a supercell at least 13 Å across. The potential itself relaxed the crystal, to 13.81 Å³ per atom, and every value here is for that structure, which DFT didn't relax. The potential has no electric fields, so a polar insulator's LO–TO splitting is missing, and the top of its spectrum may be too low. PET-OMat learned the oxides and fluorides of Mn with a Hubbard U. PET-OMat takes no spins as input, and learned mostly from parallel ones.", "Stability: no mode is imaginary at the wavevectors that were calculated, and the interpolation finds none between them, though it can miss a weak instability to a uniform strain.", "At Γ the optical modes are at 34, 119, 156 (×2), 210, 233 (×2), 245 (×2), 281, 315, 318, 340 (×2) and 450 cm⁻¹. The whole spectrum's top is 469 cm⁻¹.", "On the zone's boundary, where a wave doubles the cell, the lowest mode at each point is 53 cm⁻¹ at A, 59 cm⁻¹ at M, 85 cm⁻¹ at X, 98 cm⁻¹ at R and 114 cm⁻¹ at Z. The softest has 56% of its kinetic energy on F and 44% on Mn, and moves the atoms mostly perpendicular to c. F moves furthest.", "The spectrum has no gap wider than 6 cm⁻¹.", "The mean frequency is 233 cm⁻¹. By element it is 193 for Mn and 253 for F. At 298 K the root-mean-square displacement along one axis, averaged over all directions, is 0.098 Å for Mn and 0.125 Å for F.", "The zero-point energy is 43.3 meV per atom, and the vibrational free energy, with it, is 4 meV per atom at 298 K, −108 at 600 K and −315 at 1000 K. At 298 K the entropy is 26.8 and the heat capacity at constant volume 22.1 J/(K·mol of atoms), which is 89% of 3R. These leave out anharmonicity, thermal expansion and any part of the electrons or spins.", "Along (ζ, 0, 0), ζ = 0: 0 (×3), 34, 119, 156 (×2), 210, 233 (×2), 245 (×2), 281, 315, 318, 340 (×2), 450; ζ = 1/8*: 24, 38, 44, 47, 117, 161, 173, 203, 232, 232, 240, 246, 283, 313, 317, 343, 367, 451; ζ = 1/4*: 46, 67, 70, 85, 111, 167, 189, 190, 231, 232, 232, 246, 287, 313, 317, 346, 417, 455; ζ = 3/8*: 67, 87, 93, 100, 118, 166, 172, 185, 230, 232, 232, 243, 294, 308, 323, 342, 454, 461; ζ = 1/2: 85 (×2), 99 (×2), 146 (×2), 173 (×2), 232 (×2), 236 (×2), 301 (×2), 332 (×2), 465 (×2).", "Along (ζ, ζ, 0), ζ = 0: as above; ζ = 1/8*: 20, 33, 55, 77, 115, 155, 186, 199, 230, 231, 233, 255, 284, 315, 316, 341, 392, 452; ζ = 1/4: 39, 61, 87, 104, 124, 150, 163, 182, 232, 234, 236, 271, 290, 309, 328, 342, 443, 463; ζ = 3/8*: 54, 81, 93, 103, 115, 140, 144, 162, 234, 234, 259, 281, 296, 301, 339, 344, 431, 458; ζ = 1/2: 59 (×2), 88 (×2), 137 (×2), 141 (×2), 234 (×2), 285 (×2), 298 (×2), 346 (×2), 424 (×2).", "Along (0, 0, ζ), ζ = 0: as above; ζ = 1/8*: 25 (×2), 53, 79, 147 (×2), 153, 206, 237 (×2), 246 (×2), 307, 319, 335 (×2), 353, 445; ζ = 1/4*: 47 (×2), 85, 139 (×2), 152, 194, 200, 219 (×2), 268 (×2), 319, 322, 326 (×2), 428, 433; ζ = 3/8*: 83 (×2), 117, 143 (×2), 174, 189 (×2), 214, 239, 288 (×2), 314, 320 (×2), 333, 416, 438; ζ = 1/2: 114 (×2), 147 (×2), 152 (×2), 158 (×2), 253 (×2), 296 (×2), 319 (×2), 324 (×2), 412 (×2)."]}, "run_times": {"this_calculation": ["The learned potential PET-OMat, relaxation, and finite-displacement phonons in a supercell (192 atoms, 36 displacements): 30 s on 4 vCPUs (AMD EPYC).", "phonopy, phonon spectrum and thermal properties from given force constants (6 atoms): 1 s on 4 vCPUs (AMD EPYC).", "phonopy, phonon dispersion from given force constants (6 atoms): 2 s on 4 vCPUs (AMD EPYC).", "Together these used 2.2 vCPU-minutes."]}}